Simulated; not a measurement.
{"material": "amorphous SiO₂/largely crystalline HfO₂ with an oxide layer of 50% Dy and 50% La", "family": "dipole layers between amorphous silica and largely crystalline hafnia", "design": {"dopant": "La", "codopant": "Dy", "share": 50}, "added_cations_1e14_per_cm2": {"Dy": 3.63, "La": 3.63}, "method": "Learned potentials made this structure. NEP89 quenched the two films, and PET-MAD relaxed them, and then, with every mass set to 25 u, melted the middle of the stack at 5000 K, held it at 3200 K for 4.5 ps, cooled it to 1400 K in 9 ps and then to 100 K, and relaxed it. r²SCAN in our DFT code at 500 eV (PAW, Γ point, dipole correction) then relaxed it for up to 12 steps, towards 0.12 eV/Å. Atoms tagged 0 stayed where the potentials put them, and those tagged 2 moved as one body. The undoped stacks' and crystalline oxides' values were calculated beforehand in our DFT code, with the same PAW files. A threshold shift is the vacuum step of a blank, which is the same stack with a layer of HfO₂, less this stack's. The learned potential is poor for open 4f shells, so it melted Y in place of Dy, and only the DFT relaxation tells the two apart. There Dy is trivalent, with its 4f electrons held in the core, so their levels are left out of the gap.", "check_against_measurements": "This method missed its check: for six elements, differences between mean shifts were 0.32 V off, where 0.25 was allowed and predicting no change gives 0.44. That supports a large change's direction, and not its size. The other quantities are unchecked. Measured with Dy alone, in other stacks: about −0.25 V from a 1 nm cap, of which an unknown share reached the interface (Van Elshocht et al., Journal of Vacuum Science and Technology B 27, 209, 2009).", "limits": "There is no silicon channel, gate metal or fixed charge, and the layer was put at the interface by hand. The potentials have no explicit long-range electrostatics. PET-MAD's energies favour large dipoles more than r²SCAN's do, so it probably exaggerates differences between layers. The slab's free faces can set its gap. The melt's height is fixed by an assumed volume for each oxide, which the added thickness mostly repeats.", "note": "This is one small glass. Its step scatters from glass to glass by 0.6 to 1.2 V, depending on the layer, so only the mean of many is a prediction. A state's shares are as our DFT code divides it among the atoms, and another division would give other shares.", "caution": "Some of these results are doubtful; see the notes after them.", "zero_of_the_shifts": "The blank only adds HfO₂ to HfO₂, which should shift nothing, yet its vacuum step lies 0.26 ± 0.05 V from that of the stack with no layer, for an unknown cause. So the zero of these shifts is unsure by about that much, and those from the blank were mostly more negative than the measured ones.", "threshold_shift_of_all_cells_V": {"mean": -0.479, "standard_error": 0.073, "cells": 128, "mean_from_the_stack_with_no_layer": -0.215}, "r2SCAN": {"vacuum_step_hafnia_less_silica_eV": -0.461, "slab_gap_eV": 3.903, "highest_filled_state_shares": {"O": 0.94, "Si": 0.0, "Hf": 0.06, "La": 0.0, "Dy": 0.0}, "lowest_empty_state_shares": {"O": 0.48, "Si": 0.04, "Hf": 0.09, "La": 0.33, "Dy": 0.06}, "threshold_shift_V": -0.63, "largest_force_left_eV_per_angstrom": 0.371, "dopants": {"Dy": {"effective_coordination_number": 5.26, "oxygen_bond_angstrom": 2.249, "share_of_its_oxygens_on_Si": 0.33, "share_of_its_oxygens_on_Hf": 0.67}, "La": {"effective_coordination_number": 4.94, "oxygen_bond_angstrom": 2.419, "share_of_its_oxygens_on_Si": 0.5, "share_of_its_oxygens_on_Hf": 0.44}}, "Si_O_Si_bridges": 43, "oxygens_on_one_Si": 10, "O_O_bonds": 0}, "structure_from_the_learned_potentials": {"cell_angstrom": [10.5, 10.5, 29.0], "elements": "O O O Si O O Si Si O O O O O O Si O O Si Si O O O Si O O Si Si Si Si O O O Si Si O O O O O O O O O Si O Si O O O O O O Si Si Si O Si O Si O Si O O Si O Si Si O O O O O O O Hf Hf O O O Hf O O O Hf O Hf Hf O O O O Hf O Hf O O Hf O Hf O Hf O O Hf O Hf O O O O O O Hf O O O O Hf Hf Hf O O O O O Hf O Hf O O O Hf Hf Hf O O Hf O Hf O O O O O La O Dy Dy O Dy O La La La Dy O O O O O O O O O", "tags": "01010100010011000111100111110000001010000111001100110011100000001111001121211112211112222111111121111222212212222111221122211112121121122122112111111111111111111111", "positions_angstrom": [[1.491, 1.993, 8.752], [3.144, 3.662, 10.592], [9.067, 2.102, 5.247], [5.841, 9.733, 13.841], [9.126, 8.83, 7.404], [3.592, 7.236, 12.489], [10.117, 4.784, 8.128], [3.852, 3.66, 6.416], [1.049, 8.034, 7.471], [5.053, 8.608, 10.061], [8.272, 7.332, 5.404], [5.706, 0.946, 7.974], [7.3, 2.03, 9.849], [0.402, 10.089, 8.959], [5.2, 6.271, 7.03], [8.322, 10.027, 5.209], [3.523, 3.583, 7.976], [0.612, 1.0, 9.66], [3.914, 3.483, 12.082], [0.575, 4.689, 12.283], [9.094, 9.046, 11.688], [2.605, 4.09, 5.503], [10.39, 8.672, 8.407], [1.368, 0.779, 11.105], [9.132, 6.264, 11.636], [8.527, 2.148, 10.935], [6.436, 9.105, 10.723], [9.831, 4.827, 11.31], [1.323, 4.971, 5.878], [8.034, 4.657, 5.6], [4.728, 7.453, 6.024], [4.507, 6.543, 8.478], [7.152, 0.854, 8.725], [3.943, 8.838, 6.32], [2.636, 7.832, 10.126], [4.949, 4.838, 6.326], [10.186, 4.744, 9.716], [9.481, 3.463, 7.424], [6.614, 1.457, 5.528], [8.233, 0.871, 7.506], [0.058, 4.29, 5.138], [6.162, 9.772, 12.188], [5.525, 3.562, 12.168], [3.922, 7.928, 9.136], [1.112, 4.947, 7.506], [1.286, 8.006, 5.858], [9.766, 1.748, 10.001], [3.652, 1.334, 9.885], [4.82, 10.1, 5.893], [6.773, 6.34, 7.291], [8.641, 3.691, 11.492], [9.845, 7.72, 9.593], [9.26, 3.594, 5.807], [5.319, 1.043, 6.383], [2.95, 2.714, 9.239], [1.301, 8.367, 12.506], [3.005, 0.81, 11.286], [9.29, 6.03, 7.489], [9.034, 8.709, 5.78], [0.013, 8.662, 5.13], [8.076, 6.075, 6.407], [2.578, 8.879, 5.47], [1.52, 6.485, 5.381], [8.101, 0.973, 5.883], [7.216, 7.648, 10.83], [2.702, 8.331, 11.706], [8.904, 7.698, 10.921], [3.462, 4.558, 13.21], [3.565, 8.89, 7.899], [4.25, 2.17, 5.987], [3.371, 9.83, 11.72], [8.513, 1.291, 12.298], [6.911, 5.243, 23.163], [8.003, 1.877, 18.134], [4.199, 5.48, 23.263], [4.568, 8.978, 19.572], [5.229, 3.468, 19.706], [2.746, 0.742, 19.373], [10.49, 6.972, 20.019], [4.315, 1.577, 23.303], [8.223, 0.128, 23.305], [5.206, 7.109, 19.484], [0.425, 1.303, 17.649], [6.575, 6.96, 17.884], [0.268, 10.21, 19.78], [6.98, 7.17, 22.477], [1.417, 3.436, 21.694], [5.277, 7.193, 23.696], [10.496, 3.36, 23.282], [3.365, 6.434, 15.469], [3.09, 4.068, 17.819], [3.697, 2.426, 18.881], [7.626, 7.086, 16.155], [8.252, 5.129, 15.647], [8.394, 1.152, 20.891], [10.098, 6.128, 15.75], [9.573, 8.951, 23.098], [8.152, 7.085, 19.035], [3.935, 5.366, 19.567], [10.217, 3.585, 18.894], [9.699, 1.672, 19.268], [8.039, 7.928, 23.87], [8.326, 6.053, 21.332], [9.189, 4.98, 22.857], [5.706, 1.827, 21.87], [1.608, 10.079, 18.035], [2.729, 1.987, 22.221], [4.909, 5.267, 21.448], [0.363, 8.497, 17.721], [2.345, 4.893, 22.7], [2.994, 10.369, 23.462], [8.498, 8.884, 21.388], [6.401, 3.749, 21.715], [8.126, 4.932, 17.725], [3.324, 9.354, 21.149], [2.601, 6.49, 20.352], [10.272, 6.64, 23.343], [4.188, 8.807, 22.932], [2.798, 1.1, 14.658], [9.462, 8.055, 16.322], [4.646, 3.528, 23.778], [5.507, 10.388, 23.423], [8.034, 3.167, 22.761], [2.761, 2.876, 15.489], [5.621, 8.698, 17.366], [9.186, 5.337, 19.614], [7.624, 3.955, 20.08], [9.4, 1.672, 22.64], [4.296, 10.188, 14.28], [0.221, 0.222, 23.25], [5.393, 5.309, 17.778], [6.688, 3.454, 18.149], [6.843, 10.487, 21.797], [9.525, 8.591, 19.514], [1.048, 1.076, 14.009], [2.892, 7.22, 23.158], [1.702, 0.091, 21.729], [3.155, 8.772, 18.16], [1.308, 6.698, 21.951], [5.813, 8.641, 21.53], [0.357, 1.782, 21.115], [10.496, 4.863, 21.269], [0.85, 8.667, 22.066], [8.464, 9.343, 17.813], [0.586, 3.321, 16.571], [7.218, 5.152, 13.928], [6.751, 0.161, 17.451], [4.246, 4.474, 15.972], [5.219, 1.948, 17.61], [10.254, 10.148, 13.029], [6.498, 3.712, 16.008], [5.762, 6.276, 12.702], [1.688, 6.136, 13.649], [7.254, 2.638, 13.827], [3.928, 8.505, 15.931], [7.209, 10.002, 9.623], [3.437, 1.872, 12.494], [2.718, 3.708, 20.204], [9.228, 3.419, 15.224], [9.819, 9.076, 14.804], [6.749, 0.288, 14.709], [6.023, 10.36, 19.624], [2.481, 10.344, 16.198], [5.78, 8.161, 14.261]]}, "structure_after_r2SCAN": {"cell_angstrom": [10.5, 10.5, 29.0], "elements": "O O O Si O O Si Si O O O O O O Si O O Si Si O O O Si O O Si Si Si Si O O O Si Si O O O O O O O O O Si O Si O O O O O O Si Si Si O Si O Si O Si O O Si O Si Si O O O O O O O Hf Hf O O O Hf O O O Hf O Hf Hf O O O O Hf O Hf O O Hf O Hf O Hf O O Hf O Hf O O O O O O Hf O O O O Hf Hf Hf O O O O O Hf O Hf O O O Hf Hf Hf O O Hf O Hf O O O O O La O Dy Dy O Dy O La La La Dy O O O O O O O O O", "tags": "01010100010011000111100111110000001010000111001100110011100000001111001121211112211112222111111121111222212212222111221122211112121121122122112111111111111111111111", "positions_angstrom": [[1.491, 1.993, 8.752], [2.938, 3.588, 10.616], [9.067, 2.102, 5.247], [6.005, 9.55, 13.672], [9.126, 8.83, 7.404], [3.531, 7.086, 12.369], [10.117, 4.784, 8.128], [3.852, 3.66, 6.416], [1.049, 8.034, 7.471], [5.074, 8.55, 10.041], [8.272, 7.332, 5.404], [5.706, 0.946, 7.974], [7.266, 1.991, 9.869], [0.382, 10.103, 8.913], [5.2, 6.271, 7.03], [8.322, 10.027, 5.209], [3.523, 3.583, 7.976], [0.593, 1.001, 9.625], [3.603, 3.387, 12.14], [0.462, 4.501, 12.299], [9.041, 9.043, 11.639], [2.605, 4.09, 5.503], [10.39, 8.672, 8.407], [1.364, 0.718, 11.05], [9.199, 6.274, 11.643], [8.554, 2.149, 10.874], [6.5, 9.046, 10.61], [9.787, 4.79, 11.287], [1.323, 4.971, 5.878], [8.034, 4.657, 5.6], [4.728, 7.453, 6.024], [4.507, 6.543, 8.478], [7.152, 0.854, 8.725], [3.943, 8.838, 6.32], [2.602, 7.811, 10.049], [4.949, 4.838, 6.326], [10.204, 4.765, 9.707], [9.481, 3.463, 7.424], [6.614, 1.457, 5.528], [8.233, 0.871, 7.506], [0.058, 4.29, 5.138], [6.257, 9.77, 12.04], [5.178, 3.714, 12.195], [3.916, 7.919, 9.121], [1.112, 4.947, 7.506], [1.286, 8.006, 5.858], [9.763, 1.796, 9.896], [3.66, 1.315, 9.826], [4.82, 10.1, 5.893], [6.773, 6.34, 7.291], [8.538, 3.713, 11.339], [9.911, 7.7, 9.589], [9.26, 3.594, 5.807], [5.319, 1.043, 6.383], [2.92, 2.703, 9.227], [1.268, 8.375, 12.395], [3.009, 0.707, 11.186], [9.29, 6.03, 7.489], [9.034, 8.709, 5.78], [0.013, 8.662, 5.13], [8.076, 6.075, 6.407], [2.578, 8.879, 5.47], [1.52, 6.485, 5.381], [8.101, 0.973, 5.883], [7.273, 7.584, 10.672], [2.68, 8.238, 11.644], [8.943, 7.679, 10.89], [2.934, 4.101, 13.411], [3.565, 8.89, 7.899], [4.25, 2.17, 5.987], [3.379, 9.74, 11.657], [8.632, 1.266, 12.201], [6.903, 4.812, 22.673], [8.02, 1.54, 17.642], [4.191, 5.05, 22.773], [4.646, 8.574, 19.115], [5.139, 3.101, 19.133], [2.768, 0.418, 18.706], [10.534, 6.495, 19.605], [4.308, 1.147, 22.813], [8.215, -0.302, 22.815], [5.265, 6.689, 19.061], [0.359, 0.788, 17.139], [6.608, 6.552, 17.502], [0.409, 9.76, 19.351], [6.973, 6.74, 21.987], [1.409, 3.006, 21.204], [5.27, 6.762, 23.206], [10.489, 2.93, 22.792], [3.347, 6.22, 15.123], [3.024, 4.036, 17.37], [3.58, 2.127, 18.166], [7.626, 6.824, 15.754], [8.292, 4.906, 15.231], [8.4, 0.713, 20.394], [10.096, 5.889, 15.294], [9.566, 8.52, 22.608], [8.306, 6.711, 18.488], [3.897, 4.986, 19.065], [10.179, 3.14, 18.35], [9.693, 1.232, 18.768], [8.032, 7.498, 23.38], [8.318, 5.622, 20.842], [9.181, 4.549, 22.367], [5.698, 1.396, 21.38], [1.614, 9.637, 17.569], [2.722, 1.556, 21.731], [4.901, 4.837, 20.958], [0.409, 7.993, 17.351], [2.337, 4.462, 22.21], [2.986, 9.939, 22.972], [8.49, 8.453, 20.898], [6.393, 3.318, 21.225], [8.084, 4.581, 17.242], [3.337, 8.994, 20.638], [2.631, 6.142, 19.908], [10.264, 6.209, 22.853], [4.181, 8.376, 22.442], [2.839, 0.729, 14.495], [9.417, 7.816, 16.035], [4.638, 3.097, 23.287], [5.499, 9.957, 22.933], [8.026, 2.737, 22.271], [3.031, 2.113, 15.803], [5.7, 8.323, 17.02], [9.201, 4.899, 19.131], [7.587, 3.558, 19.577], [9.392, 1.241, 22.15], [4.529, 10.106, 14.157], [0.213, -0.208, 22.76], [5.42, 4.96, 17.285], [6.638, 3.064, 17.688], [6.835, 10.057, 21.307], [9.633, 8.159, 19.151], [1.013, 1.155, 14.044], [2.884, 6.79, 22.668], [1.695, -0.34, 21.239], [3.22, 8.408, 17.698], [1.301, 6.267, 21.461], [5.806, 8.211, 21.04], [0.342, 1.359, 20.614], [10.451, 4.38, 20.763], [0.843, 8.236, 21.576], [8.596, 9.109, 17.513], [0.489, 2.738, 15.97], [7.223, 4.987, 13.567], [6.8, -0.189, 17.042], [4.153, 4.248, 15.566], [5.301, 1.52, 17.184], [10.22, 10.184, 12.961], [6.373, 3.393, 15.534], [5.803, 6.142, 12.398], [1.462, 6.123, 13.605], [7.075, 2.418, 13.619], [4.017, 8.182, 15.58], [7.242, 9.946, 9.508], [3.426, 1.704, 12.43], [2.656, 3.274, 19.655], [9.073, 3.11, 14.781], [9.892, 8.889, 14.581], [7.01, -0.036, 14.558], [6.079, 9.958, 19.203], [2.32, 9.678, 15.601], [5.86, 7.964, 13.93]]}, "notes_on_the_results": {"known_limit": "Where our DFT code holds a lanthanide's 4f shell in the core, it uses pslibrary's PAW files with an added f projector. That projector was set by agreement with VASP, so a repeat in VASP isn't wholly independent. "}, "run_times": ["melt and quench of 2 cells with the learned potential PET-MAD, 64 runs (164 atoms): 2,774 to 5,912 s each on 4 vCPUs (AMD EPYC, Intel Xeon).", "r²SCAN relaxation in our DFT code, 128 runs (164 atoms): 111 to 2,070 s each on 16 vCPUs (AMD EPYC, Intel Xeon).", "HSE06 single point in our DFT code, 4 runs (164 atoms): 469 to 1,177 s each on 16 vCPUs (AMD EPYC, Intel Xeon)."]}